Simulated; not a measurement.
{"reaction": "MoF5I → MoF5 + I", "what": "Loss of I from pentafluoroiodomolybdenum as a radical, in the gas", "about": "Each species is calculated as one uncharged molecule in vacuum, in its lowest form found, whatever its form in a real solid, liquid or vapour. Molecules are chosen to fill series, and some have never been made.", "series": ["Loss of X from MoF5X as a radical, in the gas", "Loss of I from MoIZ5 as a radical, in the gas"], "method": {"program": "The DFT code, in Gaussian basis sets, with all electrons and scalar relativity (X2C).", "structures": "Shapes, conformers and spins were searched with the learned potential OrbMol-v2. The lowest few of each spin were then relaxed in PBE0-D3(BJ), which also gave the harmonic vibrations. That used x2c-TZVPPall on C and H, and the energies' basis on other atoms.", "energies": "Single points on those structures, each with a search for lower electronic states, in x2c-TZVPPall (quadruple zeta from K on) with added diffuse functions, and with no counterpoise correction. Open shells are unrestricted, and so is a singlet where that lowers it. Each species has the spin that is lowest in ωB97M-V, which is the main method. ωB97M(2) is a double hybrid. Its second-order term can fail badly for a partly filled d shell, above all in the first row.", "CCSD(T)": "On restricted Hartree–Fock orbitals, in x2c-TZVPPall, plus MP2's change on going to x2c-QZVPPall with added diffuse functions. Hf to Hg instead have cc-pwCVTZ-PP and cc-pwCVQZ-PP, with core potentials. The valence is correlated, with any shells just under it, and the rest is frozen. It isn't extrapolated to a complete basis.", "thermal_terms": "An ideal gas at 1 bar, of rigid rotors with PBE0-D3(BJ)'s unscaled harmonic vibrations. The entropy of modes under about 100 cm⁻¹ is damped by Grimme's formula. Only one conformer counts, so entropies and free energies of floppy molecules are rough. All the methods share these terms, and the spin–orbit shift.", "charges_and_bond_orders": "Intrinsic charges and spin populations come from the DFT code's own form of intrinsic atomic orbitals, and bond orders are Wiberg–Mayer indices in similar orbitals.", "spin_orbit_coupling": "Its shift is that of self-consistent two-component PBE0, in a triple-zeta basis with spin–orbit core potentials on heavy atoms. A light degenerate radical has its first-order lowering instead, and a free F, Cl or Br atom has its hydride's shift plus that lowering (an atom's from the DFT code's built-in PBE atom)."}, "check_against_measurements": "On 30 measured transition metals' bond enthalpies (nearly all to F, Cl or methyl, and none of them to Zr or Hf), ωB97M-V is off by a mean of 18 kJ/mol (4.8%), and passes the marks that were set beforehand. Its changes between like molecules are 23% off, and 47 of the 49 clear ones have the right sign. The other methods' mean errors are PBE0-D3(BJ) 3.7%, r²SCAN-D4 6.2%, ωB97M(2) 5.3%, CCSD(T) 3.8% on 25. CCSD(T)'s leaves out 1 case with a free Cu atom or opposed spins, withheld by a rule made after this check showed that such values can be far off.", "check_of_the_search": "Of 139 random reactions that were searched again, with 2.5 times the effort and other random starts, 0 of 263 species and 2 of 32 saddles came out over 4 kJ/mol lower. The largest fall in a barrier was 41 kJ/mol (13%). The reaction enthalpies moved by a mean of 0.1 kJ/mol (0.04%). That leaves out 1 whose repeat hadn't ended.", "doubts": ["Some of these results are doubtful; see the notes after them."], "products_less_reactants": {"enthalpy_at_298_K_kJ_per_mol": {"ωB97M-V": 19.9, "PBE0-D3(BJ)": 61.9, "r²SCAN-D4": 107.9, "ωB97M(2)": 67.4, "CCSD(T)": 55.7}, "agreement": "The 5 values agree on its sign. They span 88 kJ/mol, or 441% of ωB97M-V's.", "its_parts_kJ_per_mol": {"ωB97M-V electronic energy": 52.1, "spin–orbit shift": -30.4, "PBE0-D3(BJ) zero-point energy": -3.8, "heating to 298 K": 2.0}, "PBE0-D3(BJ)_entropy_at_298_K_J_per_mol_K": 149, "ωB97M-V_Gibbs_energy_at_1_bar_kJ_per_mol": {"298 K": -24, "500 K": -55, "700 K": -84}, "D3(BJ)_dispersion's_part_of_PBE0's_value_kJ_per_mol": 9.5}, "the_broken_bond_in_PBE0-D3(BJ)": {"ligand": "I", "distances_Å": {"Mo–I": 2.618}, "bond_order": 1.16, "relaxed_force_constant_N_per_m": 178, "ligand's_intrinsic_charge_e": -0.08, "ligand's_Bader_charge_e": -0.2, "electronic_energy_to_part_the_unrelaxed_fragments_kJ_per_mol": 198, "their_relaxation_afterwards_kJ_per_mol": {"the rest": -104, "the ligand": 0}}, "ceilings_on_the_rate": {"method": "A rough ceiling, as no path was searched: the equilibrium constant, times the rate at which the two products would rejoin if every collision of hard spheres 5 Å across did so, and at most kT/h. A barrier to rejoining, a change of spin or the need to line up makes the real rate lower, perhaps by powers of ten. It's the forward rate alone, in the high-pressure limit, so a small molecule at a reactor's pressure can be far slower, and a surface far faster. The rates aren't checked against measurements, and an error of 10 kJ/mol changes one 8-fold at 300 °C. The methods share their entropies, whose error can be tenfold too, and isn't in the spread.", "200 °C": {"log10_of_the_rate_per_s": {"ωB97M-V": 13.0, "PBE0-D3(BJ)": 10.6, "r²SCAN-D4": 5.5, "ωB97M(2)": 10.0, "CCSD(T)": 11.3}, "spread_across_methods_in_powers_of_ten": 7.5, "at the cap that kT/h sets": ["ωB97M-V"]}, "300 °C": {"log10_of_the_rate_per_s": {"ωB97M-V": 13.1, "PBE0-D3(BJ)": 11.7, "r²SCAN-D4": 7.5, "ωB97M(2)": 11.2, "CCSD(T)": 12.3}, "spread_across_methods_in_powers_of_ten": 5.5, "at the cap that kT/h sets": ["ωB97M-V"]}, "400 °C": {"log10_of_the_rate_per_s": {"ωB97M-V": 13.1, "PBE0-D3(BJ)": 12.5, "r²SCAN-D4": 9.0, "ωB97M(2)": 12.1, "CCSD(T)": 13.0}, "spread_across_methods_in_powers_of_ten": 4.2, "at the cap that kT/h sets": ["ωB97M-V"]}}, "species": [{"species": "MoF5I", "name": "pentafluoroiodomolybdenum", "formula": "F5IMo", "spin": "singlet", "starts_relaxed": {"by the learned potential": 16, "by DFT, until clearly higher": 3}, "in_PBE0-D3(BJ)": {"bonds_to_the_centre": [{"ligand": "F", "count": 4, "distances_Å": {"Mo–F": 1.825}, "bond_order": 0.81, "relaxed_force_constant_N_per_m": 450, "ligand's_intrinsic_charge_e": -0.4}, {"ligand": "F", "count": 1, "distances_Å": {"Mo–F": 1.836}, "bond_order": 0.75, "relaxed_force_constant_N_per_m": 425, "ligand's_intrinsic_charge_e": -0.4}, {"ligand": "I", "count": 1, "distances_Å": {"Mo–I": 2.618}, "bond_order": 1.16, "relaxed_force_constant_N_per_m": 178, "ligand's_intrinsic_charge_e": -0.08}], "angles_degrees": {"F–Mo–F": [88, 89, 90, 177], "F–Mo–I": [92, 180]}, "centre's_charge_e": {"intrinsic": 2.08, "Bader": 3.01}, "dipole_moment_D": 2.18, "highest_filled_level_eV": -8.92, "orbital_gap_eV": 3.35, "zero_point_energy_kJ_per_mol": 32.8, "entropy_at_298_K_J_per_mol_K": 395, "strongest_harmonic_infrared_bands_[cm⁻¹,km/mol]": [[203, 15], [272, 106], [282, 27], [654, 108], [725, 823]], "atoms_Å": "Mo 0.000 0.000 0.000; F -0.441 -0.121 1.767; F 0.451 0.025 -1.768; F 0.179 -1.827 -0.030; F 1.765 0.116 0.450; F -1.756 -0.213 -0.451; I -0.254 2.606 0.044"}}, {"species": "MoF5", "name": "molybdenum pentafluoride", "formula": "F5Mo", "spin": "doublet", "⟨S²⟩_in_ωB97M-V": 0.752, "starts_relaxed": {"by the learned potential": 16, "by DFT, until clearly higher": 6}, "in_PBE0-D3(BJ)": {"bonds_to_the_centre": [{"ligand": "F", "count": 2, "distances_Å": {"Mo–F": 1.809}, "bond_order": 0.88, "relaxed_force_constant_N_per_m": 308, "ligand's_intrinsic_charge_e": -0.41}, {"ligand": "F", "count": 2, "distances_Å": {"Mo–F": 1.863}, "bond_order": 0.75, "relaxed_force_constant_N_per_m": 431, "ligand's_intrinsic_charge_e": -0.48}, {"ligand": "F", "count": 1, "distances_Å": {"Mo–F": 1.789}, "bond_order": 0.9, "relaxed_force_constant_N_per_m": 513, "ligand's_intrinsic_charge_e": -0.38}], "angles_degrees": {"F–Mo–F": [89, 90, 91, 111, 124, 178]}, "centre's_charge_e": {"intrinsic": 2.16, "Bader": 2.9}, "centre's_intrinsic_spin_population": 0.84, "dipole_moment_D": 0.72, "highest_filled_level_eV": -8.03, "orbital_gap_eV": 3.21, "zero_point_energy_kJ_per_mol": 29.0, "entropy_at_298_K_J_per_mol_K": 363, "strongest_harmonic_infrared_bands_[cm⁻¹,km/mol]": [[218, 48], [236, 8], [660, 242], [703, 349], [776, 226]], "atoms_Å": "Mo 0.000 0.000 0.000; F -1.335 -0.711 -0.993; F 1.244 -0.888 -1.066; F 0.786 1.570 -0.342; F -1.269 0.837 1.077; F 0.437 -1.081 1.383"}}, {"species": "I", "name": "iodine atom", "formula": "I", "smiles": "[I]", "spin": "doublet", "⟨S²⟩_in_ωB97M-V": 0.753}], "notes_on_the_results": {"doubts": ["ωB97M-V's reaction energy is 36 kJ/mol below CCSD(T)'s 88 (both electronic), so the main value is unsure."]}, "run_times": ["search over shapes, conformers and spins, with the learned potential OrbMol-v2, 2 runs (6 to 7 atoms): 16 to 18 s each on 4 vCPUs (AMD EPYC, Intel Xeon).", "PBE0-D3(BJ) relaxations and vibrations, in the DFT code, 3 runs (1 to 7 atoms): 6 to 1,062 s each on 4 vCPUs (AMD EPYC).", "single points in four functionals, with PBE0's charges and bond orders, in the DFT code, 3 runs (1 to 7 atoms): 7 to 189 s each on 4 vCPUs (AMD EPYC).", "PBE0 single points without and with spin–orbit coupling, in the DFT code, 3 runs (1 to 7 atoms): 4 to 39 s each on 4 vCPUs (AMD EPYC).", "CCSD(T) in a triple-zeta basis, and MP2 in a quadruple-zeta one, in the DFT code (7 atoms): 77 s on 16 vCPUs (AMD EPYC).", "CCSD(T) in a triple-zeta basis, and MP2 in a quadruple-zeta one, in the DFT code (6 atoms): 428 s on 8 vCPUs (AMD EPYC).", "CCSD(T) in a triple-zeta basis, and MP2 in a quadruple-zeta one, in the DFT code (1 atoms): 5 s on 4 vCPUs (AMD EPYC).", "PBE0-D3(BJ) single points of the two unrelaxed fragments, in the DFT code (6 atoms): 12 s on 4 vCPUs (AMD EPYC)."]}